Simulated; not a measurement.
{"formula": "WMoTeSe3", "space_group": "P3m1", "property": "relaxed structure and formation energy", "method": {"name": "r²SCAN+rVV10", "program": "our DFT code", "known_error": "On layered crystals in our tests, it missed measured formation enthalpies by 0.08 eV per atom and volumes by 1.9% on average. Its competing phases and elements may have used any of our builds. Put on one zero, their energies agreed within 0.13 meV per atom in nine of ten, but about one magnetic run in fifty ended in another state."}, "notes": ["A learned potential took the relaxation's first steps, and DFT finished it. No distortion of lower symmetry was looked for, except any that an order of spins or orbitals brings, so the crystal may be unstable against one.", "The values with spin–orbit coupling rest on a further run, with no atom moved. All the others leave it out. In our tests on six compounds, our DFT code and VASP differed by 0.01 eV per atom on average in the coupling's effect on the formation energy.", "The hull is built from a list of measured and predicted phases of these elements, in the same method. Most of those were relaxed by a learned potential and then loosely by DFT, which in a few left the potential's cell as it was.", "In our tests the cohesive energies of 22 transition metals missed by 0.4 eV per atom on average, and a compound carries its elements' errors in proportion.", "A label such as W1 counts that element's sites, in the structure's order.", "The formation energy is relative to bcc W, bcc Mo, trigonal Te and trigonal Se.", "Without spin–orbit coupling, a narrow gap in r²SCAN+rVV10 of a compound of Sb, Te, Hg or Tl can be too wide as well as too narrow.", "With spin–orbit coupling a gap in r²SCAN+rVV10 is usually too narrow, so it needn't be nearer the real one than the gap without."], "caution": "Some of these results are doubtful; see the notes after them.", "values": {"formation_energy_eV_per_atom": -0.528, "energy_above_hull_meV_per_atom": 46, "cohesive_energy_eV_per_atom": 4.7, "band_gap_eV": 0.62, "gap_is_direct": true, "least_direct_gap_eV": 0.62, "density_g_per_cm3": 8.17, "volume_Å3_per_atom": 21.82, "magnetic_order": "none", "formation_energy_with_spin_orbit_eV_per_atom": -0.513, "band_gap_with_spin_orbit_eV": 0.4, "least_direct_gap_with_spin_orbit_eV": 0.4, "dimensions_of_bonding": 2, "is_polar": true, "nearest_neighbours_Å": {"Mo–Se": 2.54, "W–Se": 2.54, "W–Te": 2.7}, "neighbours": {"W1": "6 Se at 2.54 Å and 6 W at 3.36 Å [WSe₆ trigonal prism]", "W2": "6 Te at 2.70 Å and 6 W at 3.36 Å [WTe₆ trigonal prism]", "Mo1 and Mo2": "6 Se at 2.54 Å and 6 Mo at 3.36 Å [MoSe₆ trigonal prism]", "Te1 and Te2": "3 W at 2.70 Å", "Se1, Se2, Se4 and Se5": "3 Mo at 2.54 Å", "Se3 and Se6": "3 W at 2.54 Å"}, "lowest_mixture_of_other_formulas": [{"formula": "W2MoSe6", "space_group": "Cmcm", "share_of_atoms": 0.75, "formation_energy_eV_per_atom": -0.663, "structure_is_from": "our own calculations"}, {"formula": "MoTe2", "space_group": "P6_3/mmc", "share_of_atoms": 0.25, "formation_energy_eV_per_atom": -0.306, "structure_is_from": "the Materials Project"}], "energy_above_that_mixture_meV_per_atom": 46}, "structure": {"cell": {"a": 3.359, "c": 26.793}, "sites": [["W", "1a", 0, 0, 0], ["W", "1b", "1/3", "2/3", 0.2577], ["Mo", "1a", 0, 0, 0.5145], ["Mo", "1b", "1/3", "2/3", 0.757], ["Te", "1a", 0, 0, 0.1878], ["Te", "1a", 0, 0, 0.3276], ["Se", "1a", 0, 0, 0.6958], ["Se", "1a", 0, 0, 0.8182], ["Se", "1b", "1/3", "2/3", 0.0614], ["Se", "1b", "1/3", "2/3", 0.4533], ["Se", "1b", "1/3", "2/3", 0.5757], ["Se", "1b", "1/3", "2/3", 0.9386]], "relaxed_in": "r²SCAN+rVV10", "before_relaxation": {"source": "a calculated one from the Alexandria database", "space_group": "P3m1", "cell": {"a": 3.379, "c": 28.812}, "sites": [["W", "1a", 0, 0, 0], ["W", "1b", "1/3", "2/3", 0.2556], ["Mo", "1a", 0, 0, 0.5088], ["Mo", "1b", "1/3", "2/3", 0.7522], ["Te", "1a", 0, 0, 0.19], ["Te", "1a", 0, 0, 0.3213], ["Se", "1a", 0, 0, 0.6948], ["Se", "1a", 0, 0, 0.8096], ["Se", "1b", "1/3", "2/3", 0.0577], ["Se", "1b", "1/3", "2/3", 0.4514], ["Se", "1b", "1/3", "2/3", 0.5662], ["Se", "1b", "1/3", "2/3", 0.9423]]}}, "notes_on_the_results": {"notes": ["With a gap as narrow as this crystal's, r²SCAN+rVV10 can put the wrong valley lowest, as it does in Ge.", "Through its 6 Se, W1 shares edges with 6 W. Through its 6 Te, W2 shares edges with 6 W. Through its 6 Se, each Mo shares edges with 6 Mo.", "The strongest bonds, judged by their lengths, form layers, and the shortest contact between those is Se–Se at 3.76 Å.", "Another structure of this formula, one from the Materials Project in space group P3m1 too but with its atoms arranged differently, lies 20 meV per atom below the crystal. That structure has a formation energy of −0.547 eV per atom and 21.8 Å³ per atom, and is listed with 12 atoms in its primitive cell. On its own mesh of k-points, that structure's gap is 0.7 eV in r²SCAN+rVV10 (a full calculation, which looks between those k-points, may find it up to 1 eV narrower, or closed).", "No moments survive from a start with parallel spins.", "The band gap is direct, at K."]}, "run_times": {"relaxation_and_ground_state": ["The learned potential PET-MAD, first guess at the structure, which DFT may not use (12 atoms): 12 s on 4 vCPUs (AMD EPYC).", "Our DFT code, r²SCAN+rVV10 single point, 3 runs (12 atoms): from 14 s (64 k-points) to 44 s (288 k-points) on 4 vCPUs (Intel Xeon), summing to 88 s.", "Our DFT code, r²SCAN+rVV10 relaxation, 3 runs (12 atoms): from 12 s (144 k-points, 2 steps) to 15 s (81 k-points, 7 steps) on 16 vCPUs (Intel Xeon), summing to 39 s.", "Our DFT code, r²SCAN+rVV10 single point with band energies (12 atoms, 144 k-points, bands at 65 k-points): 21 s on 16 vCPUs (Intel Xeon).", "Our DFT code, r²SCAN+rVV10 single point with band energies (12 atoms, 144 k-points, bands at 12 k-points): 30 s on 4 vCPUs (Intel Xeon).", "Our DFT code, r²SCAN+rVV10+SOC single point with band energies, 2 runs (12 atoms, 64 k-points): 8 s (with a search for the band edges over many further k-points) and 20 s (bands at 9 k-points) on 16 vCPUs.", "Together these used 32 vCPU-minutes."]}}